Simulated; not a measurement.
{"formula": "Sc2AgGa3", "space_group": "Pmm2", "property": "electric field gradients and quadrupole couplings", "method": {"name": "r²SCAN", "program": "dft", "known_error": "In our tests on 74 crystals, none a known magnet or with a U, 83 quadrupole couplings lay typically 10% from the measured ones, but small ones can be far off, and in four salts with nearly degenerate d orbitals Fe's Mössbauer splittings were mostly 1.6 to 3 times too large."}, "notes": ["The gradients are for atoms at rest. Vzz is the tensor's principal value of largest size. A coupling is the size of eQVzz/h, for the isotope's tabulated quadrupole moment Q (Stone, IAEA, INDC(NDS)-0833, 2021). A site's number counts its element's sites in the structure's order."], "caution": "Some of these results are doubtful; see the notes after them.", "values": {"sites": {"Sc1": {"Vzz_1e21_V_per_m2": -2.28, "asymmetry": 0.38, "isotope": "45Sc", "quadrupole_coupling_size_MHz": 12.1, "highest_NQR_line_MHz": 2.56}, "Sc2": {"Vzz_1e21_V_per_m2": -2.75, "asymmetry": 0.11, "isotope": "45Sc", "quadrupole_coupling_size_MHz": 14.6, "highest_NQR_line_MHz": 3.13}, "Ag": {"Vzz_1e21_V_per_m2": 13.8, "asymmetry": 0.14}, "Ga1": {"Vzz_1e21_V_per_m2": -5.03, "asymmetry": 0.76, "Vzz_axis": "along c (towards a neighbouring Ag)", "isotope": "69Ga", "quadrupole_coupling_size_MHz": 20.8, "highest_NQR_line_MHz": 11.4}, "Ga2": {"Vzz_1e21_V_per_m2": 4.45, "asymmetry": 0.69, "Vzz_axis": "along a", "isotope": "69Ga", "quadrupole_coupling_size_MHz": 18.4, "highest_NQR_line_MHz": 9.9}, "Ga3": {"Vzz_1e21_V_per_m2": 8.68, "asymmetry": 0.68, "Vzz_axis": "along a", "isotope": "69Ga", "quadrupole_coupling_size_MHz": 35.9, "highest_NQR_line_MHz": 19.3}}}, "structure": {"cell": {"a": 3.227, "b": 4.407, "c": 7.589}, "sites": [["Sc", "1a", 0, 0, 0], ["Sc", "1b", 0, 0.5, 0.4801], ["Ag", "1c", 0.5, 0, 0.6597], ["Ga", "1c", 0.5, 0, 0.3241], ["Ga", "1d", 0.5, 0.5, 0.1552], ["Ga", "1d", 0.5, 0.5, 0.8242]], "relaxed_in": "r²SCAN", "starting_structure": "a calculated one, made by putting other elements into a structure from the Materials Project or the Crystallography Open Database and relaxing it with the learned potential PET-OMat"}, "ground_state": {"method": "r²SCAN", "program": "dft", "energy_above_hull_meV_per_atom": 7, "magnetic_order": "ferromagnetic", "kind_of_order_is_decided_in_this_method": false}, "notes_on_the_results": {"notes": ["The run for the nuclei lost most of the crystal's weak moments, so its values aren't those of the magnetic state.", "By Löwdin's projections, Ga1's p orbital along the axis of Vzz holds 0.96 electrons, and the two across it 0.79 each on average; Ga2's p orbital along the axis of Vzz holds 0.78 electrons, and the two across it 0.82 each on average; Ga3's p orbital along the axis of Vzz holds 0.75 electrons, and the two across it 0.96 each on average. These counts move charge from anions to cations, so they compare only between sites with like neighbours, and to about 0.03 electron. In our tests such counts followed large changes of a gradient, but not always those of about 10%.", "At Sc1, Sc2 and Ag, a coarser mesh of k-points may change the gradient by up to a quarter, or by 0.04 × 10²¹ V/m² where it is small.", "The remaining notes are on the crystal's structure and ground state.", "The crystal lies 7 meV per atom above another structure of this formula, one built by analogy with a form of Y₂AgGa₃, in space group P3m1.", "DFT often gives a metal weak moments that the real one lacks, so this one's may not be real."]}, "run_times": {"this_property": ["r²SCAN single point with electric field gradients, 2 runs (6 atoms, spin-polarised): 1.8 min (1,680 k-points) and 4.0 min (3,648 k-points) on 16 vCPUs (AMD EPYC).", "r²SCAN single point (6 atoms, 840 k-points, spin-polarised): 2.0 min on 4 vCPUs (AMD EPYC).", "Together these used 1.7 vCPU-hours."]}}